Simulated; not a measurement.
{"material": "WRh₃ on AlGaAs₂(001)", "family": "metallic compounds on III–V and II–VI semiconductors", "design": {"semiconductor": "AlGaAs2", "face": "(001)", "contact": "WRh3"}, "name": "WRh₃ on AlGaAs₂(001)", "semiconductor": "AlGaAs2", "semiconductor_face": "(001)", "contact": "WRh3", "contact_structure": "relaxed from COD 1523678", "contact_space_group": "P6_3/mmc", "spin": "none, so any magnetic order is left out", "terminating_element": null, "segregated_element": null, "method": "Periodic cells of alternating semiconductor and contact, each with two interfaces and its own orientation of the contact, which takes the strain. The learned potential PET-MAD chose each cell's endings and arrangement. Our DFT code then relaxed all but the semiconductor's middle in r²SCAN (PAW, 480 eV). A barrier joins r²SCAN's Fermi level to the bulk's HSE06 band edges through the electrostatic potential in that middle, with spin–orbit coupling in the valence edge. It and the interface energy are means of the cell's two interfaces. The interface energy is against the bulk semiconductor and the strained contact, whose strain energy is the learned potential's, at the chemical potentials given, which are in the middle of any range that is left free, and against the pure element for any added atoms. That with no reservoir has each cell at the potentials that favour it least, of those that the two crystals allow with the difference between the two mixed elements held as given. A relaxation has settled once its forces are under 0.12 eV/Å and the next step promises under 0.03 eV, or once they are under 0.35 eV/Å and two steps have gained under 0.03 eV.", "check_against_measurements": {"summary": "This method failed its comparison with measurements on such contacts. Against 47 published barriers of cleanly laid contacts on III–V crystals, nearly all pure metals and two on an antimony-covered face, it was 0.30 eV off (root mean square), and 0.19 eV too low on average. The difference between two contacts on one crystal was 0.22 eV off, which is worse than the 0.17 eV of predicting none, though the difference between two semiconductors under one metal did beat that. These compounds, the ordered alloys and interface energies are unchecked. So these values are this method's, and aren't known to be a real contact's.", "properties": {}}, "notes": ["arsenic's chemical potential is against its layers as r²SCAN relaxed them, which lie much further apart than in grey arsenic", "every interface is clean and at 0 K; the search lets the outer 3 to 4 Å of each crystal mix, which for a reactive metal can take up most or all of the contact, as that may be only 11 Å thick", "the search is short and can miss the lowest arrangement, and the barriers have no image lowering or band bending", "the k-mesh is shifted to leave out the zone's centre, so states at a band's very edge aren't sampled; a negative barrier means that the Fermi level lies in the band, and its size is rough", "VASP supplied the band edges' small steps from the k-mesh to the true extrema, and the spin–orbit shift", "the two mixed elements' chemical potentials differ as the energies of formation of AlAs and GaAs do, or as nearly as the contact allows", "AlGaAs₂ is an ordered crystal, which stands for the alloy with equal parts", "a parent compound's calculated gap is 0.2 to 0.4 eV too narrow, so this crystal's is probably narrower than the real alloy's"], "caution": "Some of these results are doubtful; see the notes after them.", "electron_barrier_eV": 0.98, "hole_barrier_eV": 0.76, "hse06_band_gap_eV": 1.74, "interface_energy_J_per_m2": 0.55, "interface_energy_with_no_reservoir_J_per_m2": 1.07, "values_are": "means over the cells", "cells_without_a_result": 0, "barrier_standard_error_eV": 0.1, "barrier_standard_error_is": "from the 0.14 eV by which such a contact's cells usually scatter", "chemical_potentials_against_the_elements_eV": {"Al": -0.79, "Ga": -0.45, "As": -0.45, "W": -0.56, "Rh": -0.19}, "cells": [{"contact_face": "(10-10)", "contact_strains_percent": [3.9, -1.9], "area_angstrom2": 96.7, "formula": "Al25As41Ga23Rh66W16", "electron_barrier_eV": 0.98, "hole_barrier_eV": 0.76, "interface_energy_J_per_m2": 0.57, "rough_electron_barriers_at_the_semiconductors_upper_and_lower_faces_from_the_field_in_its_middle_eV": [1.04, 0.93], "depth_of_the_deepest_atom_whose_bonding_differs_from_the_bulks_angstrom": 5.7, "k_mesh": [6, 2, 1], "largest_force_eV_per_angstrom": 0.099, "relaxation_settled": true, "thickest_mixed_layer_angstrom": 2.3, "contact_atoms": 82, "contact_atoms_over_3.6_angstrom_from_the_semiconductors": 32, "structure_from_the_learned_potential": {"lattice_angstrom": [[4.015, 4.015, 0.0], [-12.044, 12.044, 0.0], [-2.316, -1.561, 31.499]], "species": ["W", "Rh", "Rh", "Rh", "W", "Rh", "W", "W", "Rh", "Rh", "Rh", "Rh", "Rh", "Rh", "Rh", "Rh", "Rh", "Rh", "Rh", "Rh", "Rh", "Rh", "Rh", "Al", "Al", "Rh", "As", "Al", "Al", "Al", "Al", "As", "As", "As", "Ga", "As", "Ga", "Rh", "Ga", "Ga", "Ga", "Ga", "As", "As", "As", "As", "As", "As", "Al", "Al", "Al", "Al", "Al", "Al", "As", "As", "As", "As", "As", "As", "Ga", "Ga", "Ga", "Ga", "Ga", "Ga", "As", "As", "As", "As", "As", "As", "Al", "Al", "Al", "Al", "Al", "Al", "As", "As", "As", "As", "As", "As", "Ga", "Ga", "Ga", "Ga", "Ga", "Ga", "As", "As", "As", "As", "As", "As", "Al", "Al", "Al", "Al", "Al", "Al", "Rh", "As", "As", "As", "As", "As", "As", "Rh", "Ga", "Al", "Ga", "Ga", "Ga", "Rh", "Ga", "Rh", "Rh", "Rh", "Rh", "Rh", "Rh", "Rh", "Rh", "Rh", "Rh", "Rh", "Rh", "Rh", "Rh", "W", "W", "Rh", "W", "W", "Rh", "Rh", "Rh", "W", "W", "W", "W", "Rh", "Rh", "Rh", "Rh", "Rh", "Rh", "Rh", "Rh", "Rh", "Rh", "Rh", "Rh", "Rh", "Rh", "Rh", "Rh", "Rh", "Rh", "Rh", "Rh", "Rh", "Rh", "Rh", "Rh", "W", "W", "W", "W"], "cartesian_positions_angstrom": [[-6.8, 8.908, -12.527], [-1.756, 7.901, -12.517], [-4.803, 10.905, -12.485], [1.276, 4.879, -12.487], [-9.796, 11.939, -12.472], [-7.766, 13.972, -12.428], [-0.727, 2.88, -12.484], [-3.789, 5.868, -12.509], [-7.329, 11.426, -11.863], [-4.316, 8.391, -11.845], [-2.317, 10.462, -11.841], [-1.235, 5.352, -11.826], [-9.223, 9.424, -11.782], [0.805, 7.359, -11.756], [1.752, 2.396, -11.731], [3.777, 4.437, -11.725], [-0.81, 8.917, -10.172], [-6.065, 9.891, -10.094], [-2.8, 6.846, -10.156], [-8.7, 12.909, -9.98], [-10.612, 10.929, -9.956], [0.28, 3.976, -9.847], [-1.674, 1.917, -9.684], [-6.272, 12.406, -9.803], [-3.226, 9.317, -9.808], [-3.862, 11.808, -9.699], [-0.35, 6.458, -9.755], [-5.338, 7.41, -9.751], [-2.229, 4.389, -9.692], [2.818, 3.415, -9.66], [0.897, 1.347, -9.629], [-8.293, 10.377, -9.012], [-3.796, 5.688, -8.104], [-4.788, 9.949, -8.025], [-7.791, 14.086, -7.931], [-0.433, 2.832, -7.731], [1.024, 5.081, -7.602], [-0.069, 0.364, -7.493], [-8.006, 8.145, -7.185], [-3.955, 7.875, -6.951], [-8.158, 11.832, -6.949], [0.128, 7.397, -6.827], [-6.015, 12.07, -5.685], [-10.268, 12.053, -5.765], [-1.947, 8.013, -5.635], [-6.067, 8.012, -5.641], [2.212, 4.064, -5.683], [-1.837, 3.97, -5.658], [-6.022, 10.037, -4.256], [-10.037, 10.037, -4.256], [-2.007, 6.022, -4.256], [-6.022, 6.022, -4.256], [2.007, 2.007, -4.256], [-2.007, 2.007, -4.256], [-4.015, 10.037, -2.844], [-8.029, 10.037, -2.844], [0.0, 6.022, -2.844], [-4.015, 6.022, -2.844], [-8.029, 14.051, -2.844], [0.0, 2.007, -2.844], [-8.029, 8.029, -1.422], [-8.029, 12.044, -1.422], [-4.015, 4.015, -1.422], [-4.015, 8.029, -1.422], [0.0, 0.0, -1.422], [0.0, 4.015, -1.422], [-6.022, 12.044, 0.0], [-10.037, 12.044, 0.0], [-2.007, 8.029, 0.0], [-6.022, 8.029, 0.0], [2.007, 4.015, 0.0], [-2.007, 4.015, 0.0], [-6.022, 10.037, 1.411], [-10.037, 10.037, 1.411], [-2.007, 6.022, 1.411], [-6.022, 6.022, 1.411], [2.007, 2.007, 1.411], [-2.007, 2.007, 1.411], [-4.015, 10.037, 2.822], [-8.029, 10.037, 2.822], [0.0, 6.022, 2.822], [-4.015, 6.022, 2.822], [-8.029, 14.051, 2.822], [0.0, 2.007, 2.822], [-8.029, 8.029, 4.245], [-8.029, 12.044, 4.245], [-4.015, 4.015, 4.245], [-4.015, 8.029, 4.245], [0.0, 0.0, 4.245], [0.0, 4.015, 4.245], [-5.994, 12.052, 5.662], [-10.051, 12.007, 5.765], [-2.017, 7.927, 5.692], [-6.044, 7.94, 5.7], [2.005, 3.933, 5.66], [-2.015, 4.14, 5.652], [1.912, 6.052, 6.799], [-5.378, 5.907, 6.987], [-5.855, 9.993, 7.01], [-9.953, 14.057, 7.215], [-5.979, 13.974, 7.25], [-2.541, 5.992, 7.302], [-7.872, 8.457, 7.877], [-7.878, 11.04, 8.103], [-3.655, 9.904, 8.152], [-0.057, 6.568, 8.156], [-0.171, 1.837, 8.245], [-8.125, 14.267, 9.064], [-4.147, 6.353, 9.797], [-9.597, 9.935, 9.759], [1.141, 5.108, 9.754], [-5.119, 11.444, 9.834], [-1.159, 3.474, 9.83], [-7.022, 9.366, 9.963], [-2.098, 8.379, 9.9], [-1.728, 5.913, 9.866], [-10.058, 12.309, 10.049], [1.382, 2.637, 10.107], [3.52, 4.399, 10.181], [-4.542, 8.861, 10.272], [-3.668, 3.843, 10.213], [-6.59, 6.856, 10.254], [-7.585, 12.088, 10.299], [-2.062, 2.271, 11.874], [-0.052, 4.361, 11.903], [-8.16, 8.39, 11.978], [-6.065, 10.402, 11.987], [-3.05, 7.295, 11.97], [-5.074, 5.37, 11.99], [-11.076, 11.243, 12.052], [-9.099, 13.438, 12.071], [-3.575, 9.869, 12.649], [-0.526, 6.846, 12.635], [-2.574, 4.788, 12.629], [2.438, 3.831, 12.682], [-6.594, 12.859, 12.743], [-5.588, 7.873, 12.669], [0.409, 1.8, 12.662], [-8.551, 10.898, 12.704], [-10.105, 12.368, 14.251], [-1.066, 3.324, 14.215], [-4.071, 6.336, 14.25], [-7.086, 9.361, 14.269], [-8.091, 14.388, 14.378], [0.943, 5.337, 14.277], [-2.071, 8.341, 14.281], [-5.067, 11.358, 14.33], [1.419, 2.814, 15.038], [-1.577, 5.811, 15.004], [-4.59, 8.83, 15.025], [-7.604, 11.859, 15.059], [-0.551, 0.85, 15.051], [-3.558, 3.835, 15.01], [-6.563, 6.854, 15.029], [-9.574, 9.887, 15.06], [-9.121, 13.367, 16.673], [-0.072, 4.32, 16.635], [-3.086, 7.313, 16.612], [-6.108, 10.327, 16.637], [-11.076, 11.395, 16.689], [-2.055, 2.349, 16.645], [-5.059, 5.336, 16.622], [-8.078, 8.365, 16.647], [2.451, 3.85, 17.39], [-0.574, 6.826, 17.362], [-3.574, 9.833, 17.334], [-6.603, 12.859, 17.35], [0.447, 1.841, 17.447], [-2.557, 4.836, 17.4], [-5.587, 7.838, 17.394], [-8.583, 10.884, 17.476]]}, "structure_relaxed_in_r2scan": {"lattice_angstrom": [[4.015, 4.015, 0.0], [-12.044, 12.044, 0.0], [-2.313, -1.54, 31.42]], "species": ["W", "Rh", "Rh", "Rh", "W", "Rh", "W", "W", "Rh", "Rh", "Rh", "Rh", "Rh", "Rh", "Rh", "Rh", "Rh", "Rh", "Rh", "Rh", "Rh", "Rh", "Rh", "Al", "Al", "Rh", "As", "Al", "Al", "Al", "Al", "As", "As", "As", "Ga", "As", "Ga", "Rh", "Ga", "Ga", "Ga", "Ga", "As", "As", "As", "As", "As", "As", "Al", "Al", "Al", "Al", "Al", "Al", "As", "As", "As", "As", "As", "As", "Ga", "Ga", "Ga", "Ga", "Ga", "Ga", "As", "As", "As", "As", "As", "As", "Al", "Al", "Al", "Al", "Al", "Al", "As", "As", "As", "As", "As", "As", "Ga", "Ga", "Ga", "Ga", "Ga", "Ga", "As", "As", "As", "As", "As", "As", "Al", "Al", "Al", "Al", "Al", "Al", "Rh", "As", "As", "As", "As", "As", "As", "Rh", "Ga", "Al", "Ga", "Ga", "Ga", "Rh", "Ga", "Rh", "Rh", "Rh", "Rh", "Rh", "Rh", "Rh", "Rh", "Rh", "Rh", "Rh", "Rh", "Rh", "Rh", "W", "W", "Rh", "W", "W", "Rh", "Rh", "Rh", "W", "W", "W", "W", "Rh", "Rh", "Rh", "Rh", "Rh", "Rh", "Rh", "Rh", "Rh", "Rh", "Rh", "Rh", "Rh", "Rh", "Rh", "Rh", "Rh", "Rh", "Rh", "Rh", "Rh", "Rh", "Rh", "Rh", "W", "W", "W", "W"], "cartesian_positions_angstrom": [[-6.788, 8.884, -12.53], [-1.762, 7.894, -12.47], [-4.809, 10.89, -12.431], [1.31, 4.857, -12.429], [-9.774, 11.922, -12.455], [-7.762, 13.939, -12.369], [-0.713, 2.867, -12.47], [-3.784, 5.865, -12.487], [-7.316, 11.402, -11.822], [-4.301, 8.388, -11.827], [-2.311, 10.436, -11.81], [-1.207, 5.351, -11.845], [-9.208, 9.401, -11.754], [0.81, 7.35, -11.776], [1.769, 2.376, -11.696], [3.815, 4.418, -11.696], [-0.775, 8.891, -10.16], [-6.021, 9.834, -10.11], [-2.788, 6.807, -10.167], [-8.69, 12.908, -9.939], [-10.594, 10.928, -9.94], [0.276, 3.983, -9.874], [-1.658, 1.921, -9.694], [-6.256, 12.391, -9.8], [-3.195, 9.255, -9.796], [-3.85, 11.754, -9.676], [-0.328, 6.434, -9.808], [-5.309, 7.366, -9.724], [-2.221, 4.383, -9.696], [2.818, 3.427, -9.662], [0.901, 1.349, -9.576], [-8.272, 10.353, -9.104], [-3.802, 5.725, -8.087], [-4.771, 9.965, -8.021], [-7.822, 14.101, -7.927], [-0.404, 2.842, -7.716], [1.002, 5.124, -7.626], [-0.075, 0.365, -7.471], [-8.018, 8.167, -7.178], [-3.947, 7.889, -6.937], [-8.196, 11.793, -7.027], [0.12, 7.409, -6.82], [-6.042, 12.081, -5.702], [-10.274, 12.051, -5.763], [-1.938, 8.014, -5.62], [-6.071, 8.03, -5.652], [2.179, 4.051, -5.701], [-1.849, 3.978, -5.646], [-6.022, 10.037, -4.256], [-10.037, 10.037, -4.256], [-2.007, 6.022, -4.256], [-6.022, 6.022, -4.256], [2.007, 2.007, -4.256], [-2.007, 2.007, -4.256], [-4.015, 10.037, -2.844], [-8.029, 10.037, -2.844], [0.0, 6.022, -2.844], [-4.015, 6.022, -2.844], [-8.029, 14.051, -2.844], [0.0, 2.007, -2.844], [-8.029, 8.029, -1.422], [-8.029, 12.044, -1.422], [-4.015, 4.015, -1.422], [-4.015, 8.029, -1.422], [0.0, 0.0, -1.422], [0.0, 4.015, -1.422], [-6.022, 12.044, 0.0], [-10.037, 12.044, 0.0], [-2.007, 8.029, 0.0], [-6.022, 8.029, 0.0], [2.007, 4.015, 0.0], [-2.007, 4.015, 0.0], [-6.022, 10.037, 1.411], [-10.037, 10.037, 1.411], [-2.007, 6.022, 1.411], [-6.022, 6.022, 1.411], [2.007, 2.007, 1.411], [-2.007, 2.007, 1.411], [-4.015, 10.037, 2.822], [-8.029, 10.037, 2.822], [0.0, 6.022, 2.822], [-4.015, 6.022, 2.822], [-8.029, 14.051, 2.822], [0.0, 2.007, 2.822], [-8.029, 8.029, 4.245], [-8.029, 12.044, 4.245], [-4.015, 4.015, 4.245], [-4.015, 8.029, 4.245], [0.0, 0.0, 4.245], [0.0, 4.015, 4.245], [-6.001, 12.046, 5.669], [-10.046, 11.982, 5.75], [-2.026, 7.9, 5.686], [-6.056, 7.938, 5.678], [2.011, 3.929, 5.658], [-2.024, 4.117, 5.665], [1.945, 6.031, 6.845], [-5.405, 5.901, 6.955], [-5.891, 9.981, 7.014], [-9.922, 14.035, 7.186], [-5.98, 13.961, 7.28], [-2.594, 5.968, 7.326], [-7.873, 8.49, 7.884], [-7.899, 11.084, 8.12], [-3.691, 9.958, 8.13], [-0.048, 6.59, 8.165], [-0.102, 1.911, 8.27], [-8.129, 14.306, 9.064], [-4.155, 6.384, 9.881], [-9.54, 9.974, 9.819], [1.142, 5.134, 9.759], [-5.102, 11.461, 9.852], [-1.155, 3.489, 9.87], [-6.99, 9.39, 9.974], [-2.091, 8.395, 9.911], [-1.766, 5.938, 9.828], [-10.042, 12.339, 10.068], [1.418, 2.692, 10.212], [3.544, 4.458, 10.212], [-4.516, 8.88, 10.285], [-3.671, 3.809, 10.263], [-6.592, 6.866, 10.28], [-7.534, 12.149, 10.337], [-2.036, 2.254, 11.908], [-0.045, 4.365, 11.93], [-8.152, 8.42, 11.986], [-6.071, 10.415, 12.002], [-3.034, 7.284, 11.986], [-5.057, 5.395, 12.0], [-11.065, 11.24, 12.055], [-9.086, 13.429, 12.093], [-3.581, 9.876, 12.642], [-0.502, 6.86, 12.645], [-2.57, 4.768, 12.612], [2.454, 3.815, 12.705], [-6.588, 12.867, 12.782], [-5.582, 7.891, 12.645], [0.434, 1.781, 12.635], [-8.548, 10.918, 12.691], [-10.102, 12.366, 14.267], [-1.048, 3.316, 14.207], [-4.062, 6.339, 14.247], [-7.073, 9.372, 14.258], [-8.078, 14.394, 14.371], [0.957, 5.342, 14.274], [-2.063, 8.349, 14.26], [-5.061, 11.36, 14.319], [1.43, 2.82, 15.018], [-1.563, 5.813, 14.972], [-4.574, 8.838, 14.996], [-7.592, 11.869, 15.041], [-0.546, 0.846, 15.029], [-3.553, 3.834, 14.98], [-6.562, 6.858, 14.997], [-9.562, 9.885, 15.031], [-9.11, 13.372, 16.672], [-0.056, 4.325, 16.625], [-3.074, 7.322, 16.584], [-6.096, 10.331, 16.624], [-11.073, 11.392, 16.675], [-2.051, 2.35, 16.631], [-5.048, 5.342, 16.592], [-8.074, 8.354, 16.632], [2.46, 3.852, 17.365], [-0.566, 6.836, 17.315], [-3.562, 9.837, 17.293], [-6.588, 12.866, 17.317], [0.458, 1.837, 17.418], [-2.54, 4.843, 17.343], [-5.581, 7.843, 17.347], [-8.583, 10.881, 17.438]]}}, {"contact_face": "(10-10)", "contact_strains_percent": [5.8, -3.7], "area_angstrom2": 96.7, "formula": "Al30As49Ga25Rh66W16", "electron_barrier_eV": 0.98, "hole_barrier_eV": 0.76, "interface_energy_J_per_m2": 0.53, "rough_electron_barriers_at_the_semiconductors_upper_and_lower_faces_from_the_field_in_its_middle_eV": [1.09, 0.87], "k_mesh": [4, 4, 1], "largest_force_eV_per_angstrom": 0.095, "relaxation_settled": true, "thickest_mixed_layer_angstrom": 2.1, "contact_atoms": 82, "contact_atoms_over_3.6_angstrom_from_the_semiconductors": 36, "structure_from_the_learned_potential": {"lattice_angstrom": [[4.015, 8.029, 0.0], [-8.029, 8.029, 0.0], [-2.061, 3.335, 35.443]], "species": ["Rh", "Rh", "Rh", "Rh", "W", "W", "W", "W", "Rh", "Rh", "Rh", "Rh", "Rh", "Rh", "Rh", "Rh", "Rh", "Rh", "Rh", "Rh", "Rh", "Rh", "Rh", "Al", "Rh", "Al", "Al", "Al", "Al", "As", "As", "Al", "As", "As", "As", "As", "As", "Rh", "Ga", "Ga", "Ga", "Ga", "Ga", "Ga", "As", "As", "As", "As", "As", "As", "Al", "Al", "Al", "Al", "Al", "Al", "As", "As", "As", "As", "As", "As", "Ga", "Ga", "Ga", "Ga", "Ga", "Ga", "As", "As", "As", "As", "As", "As", "Al", "Al", "Al", "Al", "Al", "Al", "As", "As", "As", "As", "As", "As", "Ga", "Ga", "Ga", "Ga", "Ga", "Ga", "As", "As", "As", "As", "As", "As", "Al", "Al", "Al", "Al", "Al", "Al", "As", "As", "As", "As", "As", "As", "Ga", "Ga", "Ga", "Ga", "Ga", "Ga", "Rh", "As", "As", "As", "As", "As", "Rh", "Al", "Al", "Al", "Al", "Al", "Al", "Ga", "As", "Rh", "Rh", "Rh", "Rh", "Rh", "Rh", "Rh", "Rh", "Rh", "Rh", "Rh", "Rh", "Rh", "Rh", "Rh", "W", "W", "W", "W", "Rh", "Rh", "Rh", "Rh", "Rh", "Rh", "Rh", "Rh", "W", "W", "W", "W", "Rh", "Rh", "Rh", "Rh", "Rh", "Rh", "Rh", "Rh", "Rh", "Rh", "Rh", "Rh", "Rh", "Rh", "Rh", "Rh", "W", "W", "W", "W", "Rh", "Rh", "Rh", "Rh"], "cartesian_positions_angstrom": [[-5.568, 9.028, -13.25], [-3.566, 13.072, -13.241], [-0.56, 6.98, -13.242], [-2.551, 3.015, -13.221], [1.959, 6.011, -13.246], [-3.032, 8.04, -13.217], [-1.052, 12.008, -13.167], [-0.024, 1.996, -13.173], [-5.769, 11.569, -12.565], [-5.355, 6.49, -12.538], [-0.798, 9.484, -12.528], [1.695, 8.499, -12.529], [-3.322, 10.534, -12.51], [-0.327, 4.466, -12.492], [-2.813, 5.587, -12.42], [-3.821, 15.604, -12.378], [-4.288, 8.434, -10.892], [0.676, 6.5, -10.86], [-2.272, 12.634, -10.83], [0.268, 11.465, -10.799], [-4.842, 13.403, -10.801], [-1.243, 2.396, -10.772], [-6.662, 9.688, -10.781], [-1.939, 10.159, -10.498], [-1.761, 7.586, -10.487], [0.432, 8.971, -10.372], [-1.628, 4.875, -10.36], [1.064, 4.09, -10.375], [-6.456, 7.221, -10.32], [-4.149, 5.867, -10.272], [2.732, 7.747, -10.302], [-4.494, 10.946, -10.222], [-3.222, 8.769, -8.76], [0.093, 2.088, -8.724], [-3.621, 13.683, -8.667], [-0.368, 6.283, -8.637], [-0.214, 10.661, -8.424], [-2.656, 11.214, -8.403], [-3.954, 16.005, -7.277], [-0.145, 4.108, -7.254], [-0.002, 8.281, -7.109], [-4.009, 4.687, -6.94], [-4.289, 11.918, -6.868], [-3.944, 7.256, -6.922], [-2.068, 12.021, -5.664], [-5.995, 8.017, -5.746], [1.756, 4.042, -5.64], [2.063, 8.034, -5.771], [-2.019, 4.021, -5.66], [-1.962, 8.022, -5.622], [-2.007, 10.037, -4.256], [-6.022, 6.022, -4.256], [-6.022, 10.037, -4.256], [2.007, 6.022, -4.256], [2.007, 10.037, -4.256], [-2.007, 6.022, -4.256], [0.0, 10.037, -2.844], [-4.015, 6.022, -2.844], [-4.015, 10.037, -2.844], [-4.015, 14.051, -2.844], [0.0, 2.007, -2.844], [0.0, 6.022, -2.844], [0.0, 12.044, -1.422], [-4.015, 8.029, -1.422], [-4.015, 12.044, -1.422], [0.0, 0.0, -1.422], [0.0, 4.015, -1.422], [0.0, 8.029, -1.422], [-2.007, 12.044, 0.0], [-6.022, 8.029, 0.0], [2.007, 4.015, 0.0], [2.007, 8.029, 0.0], [-2.007, 4.015, 0.0], [-2.007, 8.029, 0.0], [-2.007, 10.037, 1.411], [-6.022, 6.022, 1.411], [-6.022, 10.037, 1.411], [2.007, 6.022, 1.411], [2.007, 10.037, 1.411], [-2.007, 6.022, 1.411], [0.0, 10.037, 2.822], [-4.015, 6.022, 2.822], [-4.015, 10.037, 2.822], [-4.015, 14.051, 2.822], [0.0, 2.007, 2.822], [0.0, 6.022, 2.822], [0.0, 12.044, 4.245], [-4.015, 8.029, 4.245], [-4.015, 12.044, 4.245], [0.0, 0.0, 4.245], [0.0, 4.015, 4.245], [0.0, 8.029, 4.245], [-1.987, 12.036, 5.74], [-5.996, 7.996, 5.645], [2.023, 3.959, 5.662], [1.991, 8.018, 5.643], [-2.033, 4.098, 5.679], [-2.023, 8.038, 5.684], [1.901, 10.074, 6.975], [2.037, 5.982, 7.019], [-5.95, 9.965, 7.066], [-5.906, 6.057, 7.134], [-2.107, 6.092, 7.174], [-2.018, 9.995, 7.16], [-0.05, 1.821, 8.255], [0.013, 5.997, 8.407], [-3.977, 14.132, 8.393], [0.023, 9.92, 8.542], [-4.037, 9.954, 8.624], [-4.027, 6.195, 8.772], [-0.113, 3.735, 9.606], [-4.014, 12.127, 9.714], [-0.098, 12.012, 9.847], [3.535, 7.99, 9.907], [0.945, 7.9, 9.921], [-3.94, 8.276, 10.558], [-0.078, 5.693, 10.996], [-2.053, 3.696, 11.212], [-6.688, 9.16, 11.283], [-2.138, 11.908, 11.275], [2.26, 4.883, 11.313], [-1.29, 7.842, 11.344], [-4.83, 8.702, 12.905], [-7.169, 7.215, 12.926], [-2.015, 5.421, 12.974], [-2.694, 10.229, 12.969], [0.349, 4.196, 13.017], [-0.071, 9.37, 13.039], [-5.226, 11.188, 13.034], [-4.611, 6.245, 13.05], [2.39, 8.3, 13.078], [-1.831, 2.736, 13.479], [-2.727, 12.894, 13.49], [0.195, 6.843, 13.525], [2.724, 5.856, 13.532], [-0.291, 11.817, 13.558], [-2.363, 7.8, 13.554], [0.694, 1.742, 13.574], [-3.876, 10.861, 15.099], [-5.834, 6.941, 15.157], [-0.851, 4.836, 15.163], [-1.382, 9.839, 15.158], [1.645, 3.825, 15.172], [1.173, 8.844, 15.2], [3.642, 7.806, 15.204], [-3.359, 5.832, 15.205], [-3.1, 3.327, 15.845], [-1.097, 7.342, 15.849], [-4.087, 13.346, 15.86], [-6.101, 9.366, 15.89], [-0.594, 2.317, 15.92], [1.404, 6.324, 15.917], [-3.614, 8.365, 15.901], [-1.602, 12.376, 15.91], [-7.11, 7.345, 17.511], [-5.098, 11.358, 17.485], [-2.096, 5.331, 17.505], [-0.106, 9.356, 17.501], [-4.614, 6.353, 17.469], [-2.612, 10.356, 17.462], [0.398, 4.33, 17.481], [2.417, 8.346, 17.493], [-4.876, 8.833, 18.29], [-2.857, 12.847, 18.268], [0.143, 6.826, 18.275], [-1.861, 2.806, 18.285], [-2.352, 7.868, 18.274], [-0.325, 11.887, 18.271], [2.682, 5.858, 18.274], [0.679, 1.845, 18.276], [-3.349, 5.855, 19.847], [-1.34, 9.882, 19.829], [1.68, 3.845, 19.835], [3.684, 7.876, 19.847], [-5.875, 6.824, 19.846], [-3.866, 10.838, 19.829], [-0.857, 4.82, 19.832], [1.145, 8.831, 19.834], [-3.621, 8.344, 20.652], [-1.596, 12.365, 20.62], [1.41, 6.336, 20.614], [-0.611, 2.337, 20.651], [-1.117, 7.345, 20.604], [-3.08, 3.331, 20.626], [-4.106, 13.371, 20.603], [-6.106, 9.348, 20.628]]}, "structure_relaxed_in_r2scan": {"lattice_angstrom": [[4.015, 8.029, 0.0], [-8.029, 8.029, 0.0], [-2.107, 3.376, 35.373]], "species": ["Rh", "Rh", "Rh", "Rh", "W", "W", "W", "W", "Rh", "Rh", "Rh", "Rh", "Rh", "Rh", "Rh", "Rh", "Rh", "Rh", "Rh", "Rh", "Rh", "Rh", "Rh", "Al", "Rh", "Al", "Al", "Al", "Al", "As", "As", "Al", "As", "As", "As", "As", "As", "Rh", "Ga", "Ga", "Ga", "Ga", "Ga", "Ga", "As", "As", "As", "As", "As", "As", "Al", "Al", "Al", "Al", "Al", "Al", "As", "As", "As", "As", "As", "As", "Ga", "Ga", "Ga", "Ga", "Ga", "Ga", "As", "As", "As", "As", "As", "As", "Al", "Al", "Al", "Al", "Al", "Al", "As", "As", "As", "As", "As", "As", "Ga", "Ga", "Ga", "Ga", "Ga", "Ga", "As", "As", "As", "As", "As", "As", "Al", "Al", "Al", "Al", "Al", "Al", "As", "As", "As", "As", "As", "As", "Ga", "Ga", "Ga", "Ga", "Ga", "Ga", "Rh", "As", "As", "As", "As", "As", "Rh", "Al", "Al", "Al", "Al", "Al", "Al", "Ga", "As", "Rh", "Rh", "Rh", "Rh", "Rh", "Rh", "Rh", "Rh", "Rh", "Rh", "Rh", "Rh", "Rh", "Rh", "Rh", "W", "W", "W", "W", "Rh", "Rh", "Rh", "Rh", "Rh", "Rh", "Rh", "Rh", "W", "W", "W", "W", "Rh", "Rh", "Rh", "Rh", "Rh", "Rh", "Rh", "Rh", "Rh", "Rh", "Rh", "Rh", "Rh", "Rh", "Rh", "Rh", "W", "W", "W", "W", "Rh", "Rh", "Rh", "Rh"], "cartesian_positions_angstrom": [[-5.548, 8.991, -13.219], [-3.53, 13.011, -13.209], [-0.543, 6.957, -13.183], [-2.512, 2.968, -13.196], [1.979, 5.972, -13.226], [-3.005, 7.997, -13.209], [-1.028, 11.981, -13.165], [0.004, 1.969, -13.162], [-5.73, 11.535, -12.544], [-5.337, 6.449, -12.508], [-0.77, 9.467, -12.506], [1.695, 8.445, -12.511], [-3.301, 10.472, -12.497], [-0.294, 4.424, -12.451], [-2.786, 5.52, -12.413], [-3.789, 15.572, -12.419], [-4.259, 8.375, -10.897], [0.737, 6.492, -10.822], [-2.253, 12.614, -10.806], [0.272, 11.475, -10.769], [-4.793, 13.423, -10.838], [-1.238, 2.333, -10.778], [-6.671, 9.654, -10.781], [-1.915, 10.12, -10.482], [-1.706, 7.571, -10.49], [0.498, 8.978, -10.397], [-1.587, 4.844, -10.368], [1.135, 4.089, -10.349], [-6.467, 7.191, -10.356], [-4.114, 5.884, -10.21], [2.814, 7.771, -10.144], [-4.466, 10.926, -10.28], [-3.24, 8.755, -8.762], [0.091, 2.215, -8.727], [-3.633, 13.481, -8.693], [-0.35, 6.367, -8.626], [-0.186, 10.634, -8.4], [-2.633, 11.173, -8.404], [-4.024, 15.997, -7.437], [-0.15, 4.203, -7.253], [-0.017, 8.293, -7.058], [-4.021, 4.695, -6.964], [-4.219, 11.909, -6.777], [-4.0, 7.256, -6.935], [-2.028, 12.024, -5.623], [-6.064, 8.013, -5.773], [1.768, 4.036, -5.639], [2.068, 8.039, -5.766], [-2.018, 4.025, -5.661], [-2.006, 8.032, -5.622], [-2.007, 10.037, -4.256], [-6.022, 6.022, -4.256], [-6.022, 10.037, -4.256], [2.007, 6.022, -4.256], [2.007, 10.037, -4.256], [-2.007, 6.022, -4.256], [0.0, 10.037, -2.844], [-4.015, 6.022, -2.844], [-4.015, 10.037, -2.844], [-4.015, 14.051, -2.844], [0.0, 2.007, -2.844], [0.0, 6.022, -2.844], [0.0, 12.044, -1.422], [-4.015, 8.029, -1.422], [-4.015, 12.044, -1.422], [0.0, 0.0, -1.422], [0.0, 4.015, -1.422], [0.0, 8.029, -1.422], [-2.007, 12.044, 0.0], [-6.022, 8.029, 0.0], [2.007, 4.015, 0.0], [2.007, 8.029, 0.0], [-2.007, 4.015, 0.0], [-2.007, 8.029, 0.0], [-2.007, 10.037, 1.411], [-6.022, 6.022, 1.411], [-6.022, 10.037, 1.411], [2.007, 6.022, 1.411], [2.007, 10.037, 1.411], [-2.007, 6.022, 1.411], [0.0, 10.037, 2.822], [-4.015, 6.022, 2.822], [-4.015, 10.037, 2.822], [-4.015, 14.051, 2.822], [0.0, 2.007, 2.822], [0.0, 6.022, 2.822], [0.0, 12.044, 4.245], [-4.015, 8.029, 4.245], [-4.015, 12.044, 4.245], [0.0, 0.0, 4.245], [0.0, 4.015, 4.245], [0.0, 8.029, 4.245], [-1.987, 12.041, 5.723], [-5.994, 7.996, 5.636], [2.026, 3.964, 5.656], [1.997, 8.013, 5.641], [-2.026, 4.107, 5.667], [-2.02, 8.039, 5.678], [1.914, 10.085, 6.966], [2.07, 5.975, 7.033], [-5.947, 9.966, 7.062], [-5.882, 6.057, 7.13], [-2.08, 6.092, 7.184], [-2.007, 10.004, 7.15], [-0.041, 1.794, 8.252], [0.042, 5.97, 8.411], [-3.936, 14.113, 8.402], [0.03, 9.944, 8.52], [-4.024, 9.949, 8.623], [-3.999, 6.201, 8.773], [-0.008, 3.694, 9.641], [-3.99, 12.107, 9.746], [-0.064, 12.022, 9.859], [3.517, 7.97, 9.907], [0.954, 7.913, 9.844], [-3.919, 8.266, 10.566], [-0.088, 5.663, 11.01], [-2.02, 3.7, 11.199], [-6.699, 9.243, 11.267], [-2.089, 11.886, 11.292], [2.259, 4.91, 11.286], [-1.233, 7.853, 11.36], [-4.855, 8.714, 12.88], [-7.187, 7.23, 12.882], [-2.066, 5.421, 12.965], [-2.72, 10.237, 12.978], [0.326, 4.206, 13.042], [-0.076, 9.413, 13.024], [-5.231, 11.211, 13.019], [-4.658, 6.248, 13.014], [2.382, 8.317, 13.097], [-1.867, 2.724, 13.463], [-2.799, 12.916, 13.515], [0.149, 6.874, 13.486], [2.681, 5.882, 13.514], [-0.334, 11.843, 13.533], [-2.396, 7.803, 13.545], [0.676, 1.738, 13.576], [-3.918, 10.843, 15.095], [-5.86, 6.95, 15.124], [-0.886, 4.84, 15.14], [-1.415, 9.841, 15.138], [1.613, 3.828, 15.166], [1.145, 8.837, 15.179], [3.598, 7.788, 15.191], [-3.415, 5.821, 15.172], [-3.125, 3.324, 15.821], [-1.138, 7.338, 15.835], [-4.106, 13.342, 15.822], [-6.131, 9.374, 15.891], [-0.608, 2.32, 15.897], [1.372, 6.323, 15.902], [-3.628, 8.355, 15.889], [-1.617, 12.388, 15.87], [-7.13, 7.349, 17.484], [-5.115, 11.352, 17.477], [-2.126, 5.335, 17.485], [-0.12, 9.352, 17.484], [-4.641, 6.362, 17.424], [-2.624, 10.364, 17.428], [0.373, 4.335, 17.444], [2.392, 8.35, 17.452], [-4.886, 8.83, 18.269], [-2.881, 12.848, 18.227], [0.117, 6.824, 18.25], [-1.89, 2.807, 18.242], [-2.368, 7.876, 18.241], [-0.36, 11.887, 18.229], [2.652, 5.859, 18.24], [0.663, 1.852, 18.237], [-3.382, 5.859, 19.807], [-1.365, 9.88, 19.802], [1.655, 3.849, 19.802], [3.66, 7.88, 19.804], [-5.899, 6.825, 19.81], [-3.879, 10.841, 19.804], [-0.879, 4.819, 19.794], [1.125, 8.833, 19.806], [-3.637, 8.351, 20.63], [-1.612, 12.37, 20.595], [1.39, 6.334, 20.572], [-0.641, 2.335, 20.625], [-1.144, 7.344, 20.558], [-3.117, 3.336, 20.556], [-4.125, 13.373, 20.546], [-6.135, 9.349, 20.576]]}}], "notes_on_the_results": {"notes": ["in all of its cells the two crystals have mixed, so the interface isn't abrupt: the barrier there is that of the mixed layer found, and not of the contact's own crystal and face, and the interface energy includes the heat of that reaction, as far as this thin cell and short search let it go", "the search could add or remove atoms at the chemical potentials given, as if from a reservoir, and the interface energy includes what that gained; had the two crystals been their only source, with pure elements left over or the alloy's proportions shifted, the same cells would give 1.07 J/m², or less if those elements reacted in turn", "along (001) this ordered alloy is a stack of pure planes, and the search tried only three of each face's four endings, so which parent compound's layer meets the contact, and a surplus of up to a plane, may come from that limit or from only a slight preference"]}, "run_times": ["structure search with the learned potential PET-MAD, 4 runs (163 to 186 atoms): 713 to 1,315 s each on 16 vCPUs (AMD EPYC).", "r²SCAN relaxation in our DFT code, 2 runs (171 to 186 atoms): 259 to 547 s each on 16 vCPUs (AMD EPYC, Intel Xeon).", "r²SCAN single point in our DFT code (171 atoms): 500 s on 60 vCPUs (AMD EPYC).", "r²SCAN single point in our DFT code (186 atoms): 427 s on 60 vCPUs (Intel Xeon)."]}